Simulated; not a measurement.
{"formula": "KAmSiS4", "space_group": "P2_1", "property": "electric field gradients and quadrupole couplings", "method": {"name": "r²SCAN+rVV10", "program": "dft", "known_error": "In our tests on 74 crystals, none a known magnet or with a U, 83 quadrupole couplings lay typically 10% from the measured ones, but small ones can be far off, and in four salts with nearly degenerate d orbitals Fe's Mössbauer splittings were mostly 1.6 to 3 times too large."}, "notes": ["The gradients are for atoms at rest. Vzz is the tensor's principal value of largest size. A coupling is the size of eQVzz/h, for the isotope's tabulated quadrupole moment Q (Stone, IAEA, INDC(NDS)-0833, 2021). A site's number counts its element's sites in the structure's order.", "Spin–orbit coupling is left out, which can move the gradients at and beside Am. In our tests it moved some heavy elements' by next to nothing, and Bi's in Bi₂Se₃ by over half.", "The gradients are those of the magnetic state, whose order, uneven filling of the orbitals or slight distortion can give a site a gradient or an asymmetry that the structure's symmetry forbids. Where it makes a site's atoms differ, the largest is given. An NQR line leaves out the hyperfine field of that order, which would split it.", "The remaining notes are on the crystal's structure and ground state.", "Nearly all the compounds of Am from which the hull is built are copies of like elements' compounds, so a missing competing phase is likelier than usual.", "A partly filled 5f shell has several states in r²SCAN, and a calculation can end in one that is up to 0.1 eV per atom above the lowest, with another gap and another ranking of the magnetic orders. In our tests against measurement, r²SCAN bound trivalent americium too weakly, by about 0.8 eV for each Am atom, and tetravalent by 0.4. So it can make americium divalent where it really isn't.", "The ground state's moments on americium are the spins alone, without the orbital moments that spin–orbit coupling brings. In trivalent americium, the usual kind, the orbital moment cancels the spin, so americium may really have no moment.", "r²SCAN puts the filled 5f levels of americium too high and the empty ones too low, so the real gap may be much wider than r²SCAN's.", "The ground state's two gaps alone don't show whether spin–orbit coupling has inverted the bands.", "r²SCAN+rVV10 can choose the wrong magnetic order, or give one to a crystal that really has none."], "caution": "Some of these results are doubtful; see the notes after them.", "values": {"sites": {"K": {"Vzz_1e21_V_per_m2": 0.91, "asymmetry": 0.42, "Vzz_axis": "at 50° to its shortest bond (to S)", "isotope": "39K", "quadrupole_coupling_size_MHz": 1.32, "highest_NQR_line_MHz": 0.68}, "Am": {"Vzz_1e21_V_per_m2": null}, "Si": {"Vzz_1e21_V_per_m2": -1.03, "asymmetry": 0.5}, "S1": {"Vzz_1e21_V_per_m2": 9.68, "asymmetry": 0.14, "isotope": "33S", "quadrupole_coupling_size_MHz": 16.2, "highest_NQR_line_MHz": 8.15}, "S2": {"Vzz_1e21_V_per_m2": 8.21, "asymmetry": 0.17, "isotope": "33S", "quadrupole_coupling_size_MHz": 13.8, "highest_NQR_line_MHz": 6.92}, "S3": {"Vzz_1e21_V_per_m2": 8.41, "asymmetry": 0.1, "isotope": "33S", "quadrupole_coupling_size_MHz": 14.1, "highest_NQR_line_MHz": 7.07}, "S4": {"Vzz_1e21_V_per_m2": 8.24, "asymmetry": 0.07, "isotope": "33S", "quadrupole_coupling_size_MHz": 13.8, "highest_NQR_line_MHz": 6.92}}}, "structure": {"cell": {"a": 6.495, "b": 6.641, "c": 8.47, "beta": 107.64}, "sites": [["K", "2a", 0.2299, 0, 0.4341], ["Am", "2a", 0.2654, 0.0297, 0.9445], ["Si", "2a", 0.285, 0.4833, 0.1829], ["S", "2a", 0.0918, 0.4792, 0.3418], ["S", "2a", 0.0856, 0.4362, 0.9351], ["S", "2a", 0.4722, 0.7504, 0.2099], ["S", "2a", 0.4781, 0.7518, 0.7708]], "relaxed_in": "r²SCAN+rVV10", "starting_structure": "a guess, made by putting other elements into another crystal's structure, with its cell estimated from like compounds, by learned potentials and a fit to DFT's volumes"}, "ground_state": {"method": "r²SCAN+rVV10", "program": "dft", "energy_above_hull_meV_per_atom": 0, "magnetic_order": "ferromagnetic", "kind_of_order_is_decided_in_this_method": false}, "notes_on_the_results": {"notes": ["In 10²¹ V/m², Vzz comes out as +9.28 (asymmetry 0.89) at Am. That isn't given as a value, since the f shell may be partly filled, and this calculation can't be relied on for which of its orbitals are filled.", "Where the asymmetry is near 1, Vzz's sign and axis say little.", "The remaining notes are on the crystal's structure and ground state.", "The magnetic order is undecided, since the lowest states are too close to rank with confidence."]}, "run_times": {"this_property": ["r²SCAN+rVV10 single point with electric field gradients (14 atoms, 120 k-points, spin-polarised): 43 s on 16 vCPUs (AMD EPYC)."]}}